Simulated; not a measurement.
{"formula": "AgCuCdSiTe4", "space_group": "I-4", "property": "Seebeck coefficient against doping and temperature", "of": {"carriers": "electrons"}, "method": {"name": "Boltzmann equation at a constant relaxation time, on HSE06's bands with spin–orbit coupling, as our own script fitted them to its levels and r²SCAN's", "program": "The DFT code and BoltzTraP2 26.3.1", "known_error": "In our tests on 16 doped crystals with gaps under 1 eV in r²SCAN, it missed 66 measured coefficients by 20 μV/K in the median, and nine in ten by under 70."}, "notes": ["BoltzTraP2 interpolated the bands from 205 k-points that symmetry leaves distinct, and misses further points near the edges by about 1 meV.", "Each mass is that of one parabolic band with as many electrons and the same conductivity or Seebeck coefficient.", "The values without an axis are for grains of all orientations side by side.", "While one sign of carrier conducts, the coefficient depends on how the relaxation time changes with energy, and not on its length. The second set of values has scattering in proportion to the density of states, which in doped crystals missed measurements by more, nearly always falling short, and sometimes had the wrong sign.", "Doping only moves the Fermi level in the static crystal's bands, which is crude at 10²¹ per cm³. Phonon drag and polarons are left out, and whether the crystal can be so doped or so heated isn't calculated.", "The remaining notes are on the crystal's structure and ground state.", "r²SCAN+rVV10 puts Cu's and Ag's filled d levels too high, so such a compound's gap is typically 0.6 to 1.1 eV too narrow, and can close.", "With spin–orbit coupling a gap in r²SCAN+rVV10 is usually too narrow, so it needn't be nearer the real one than the gap without."], "caution": "Some of these results are doubtful; see the notes after them.", "values": {"net_doping_per_cm3": [1e+18, 1e+19, 1e+20, 1e+21], "seebeck_coefficient_microvolt_per_K": {"300 K": [-244, -130, -63, null], "600 K": [-411, -241, -117, null], "900 K": [-504, -319, -162, null]}, "seebeck_coefficient_with_scattering_by_density_of_states_microvolt_per_K": {"300 K": [-163, -10, -21, null], "600 K": [-271, -96, -31, null], "900 K": [-355, -170, -50, null]}, "seebeck_coefficient_by_axis_microvolt_per_K": {"a": {"300 K": [-246, -134, -64, null], "600 K": [-416, -246, -120, null], "900 K": [-510, -325, -167, null]}, "c": {"300 K": [-239, -122, -59, null], "600 K": [-398, -228, -108, null], "900 K": [-486, -303, -147, null]}}, "conductivity_over_relaxation_time_1e18_per_ohm_m_s": {"300 K": [0.21, 1.7, 11, null], "600 K": [0.15, 1.4, 11, null], "900 K": [0.12, 1.2, 9.5, null]}, "conductivity_over_relaxation_time_by_axis_1e18_per_ohm_m_s": {"a": {"300 K": [0.22, 1.7, 12, null], "600 K": [0.16, 1.5, 12, null], "900 K": [0.13, 1.2, 11, null]}, "c": {"300 K": [0.21, 1.6, 9.1, null], "600 K": [0.14, 1.2, 8.5, null], "900 K": [0.1, 0.96, 7.4, null]}}, "undoped_seebeck_coefficient_microvolt_per_K": {"600 K": -418, "900 K": -261}, "undoped_seebeck_coefficient_with_scattering_by_density_of_states_microvolt_per_K": {"600 K": -766, "900 K": -493}, "undoped_seebeck_coefficient_by_axis_microvolt_per_K": {"a": {"600 K": -455, "900 K": -298}, "c": {"600 K": -338, "900 K": -177}}, "undoped_conductivity_over_relaxation_time_1e18_per_ohm_m_s": {"600 K": 0.00028, "900 K": 0.013}, "undoped_conductivity_over_relaxation_time_by_axis_1e18_per_ohm_m_s": {"a": {"600 K": 0.00028, "900 K": 0.013}, "c": {"600 K": 0.00026, "900 K": 0.012}}, "undoped_carriers_of_each_sign_per_cm3": {"600 K": 1300000000000000.0, "900 K": 7.4e+16}, "fermi_level_above_the_conduction_band_bottom_eV": {"300 K": [0.01, 0.1, 0.25, null], "600 K": [-0.08, 0.05, 0.23, null], "900 K": [-0.21, -0.03, 0.19, null]}, "conductivity_mass_in_electron_masses": {"300 K": [0.13, 0.17, 0.25, null], "600 K": [0.18, 0.2, 0.27, null], "900 K": [0.24, 0.24, 0.3, null]}, "seebeck_mass_in_electron_masses": {"300 K": [0.14, 0.23, 0.46, null], "600 K": [0.26, 0.32, 0.47, null], "900 K": [0.37, 0.4, 0.49, null]}, "highest_power_factor_over_relaxation_time_1e10_W_per_m_K2_s": {"300 K": 4.6, "600 K": 14, "900 K": 26}, "doping_at_that_power_factor_per_cm3": {"300 K": 6e+19, "600 K": 1e+20, "900 K": 2e+20}, "seebeck_coefficient_at_that_power_factor_microvolt_per_K": {"300 K": -80, "600 K": -113, "900 K": -132}, "with_a_coefficient_of_at_least_100_microvolt_per_K": {"highest_power_factor_over_relaxation_time_1e10_W_per_m_K2_s": {"300 K": 4.4}, "doping_at_that_power_factor_per_cm3": {"300 K": 3e+19}, "seebeck_coefficient_at_that_power_factor_microvolt_per_K": {"300 K": -100}}, "gap_of_these_bands_eV": 0.96}, "structure": {"cell": {"a": 6.231, "c": 12.021}, "sites": [["Ag", "2a", 0, 0, 0], ["Cu", "2b", 0, 0, 0.5], ["Cd", "2c", 0, 0.5, 0.25], ["Si", "2d", 0, 0.5, 0.75], ["Te", "8g", 0.2151, 0.2581, 0.6214]], "relaxed_in": "r²SCAN+rVV10", "starting_structure": "a calculated one from the Open Quantum Materials Database"}, "ground_state": {"method": "r²SCAN+rVV10", "program": "dft", "energy_above_hull_meV_per_atom": 12, "magnetic_order": "none"}, "notes_on_the_results": {"notes": ["The bands are r²SCAN's, corrected by a fit to HSE06's own levels at 35 k-points. Near the edges the fit misses a point that is left out of it by about 3 meV, on average.", "The bands have a gap of 0.96 eV, against a gap of 0.50 eV in r²SCAN with spin–orbit coupling. HSE06 was made self-consistent on a thin k-mesh, which can widen a narrow gap by about 0.05 eV.", "Within 0.3 eV of their bottom, the conduction bands have minima at Γ (one valley) and at the zone-boundary point k = (0.5, 0.5, 0) (2 valleys, 0.12 eV higher). Here k is in the reciprocal axes of the conventional cell. Valleys with a barrier of under 15 meV between them count as one.", "The undoped values hang on the gap, and the coefficient above all on the assumption that electrons and holes have the same relaxation time. At 600 and 900 K they hold only for a perfect crystal, since a real one's defects can outnumber so few carriers. At 300 K the gap is too wide for the sums to give them.", "A null Seebeck coefficient at one doping is where the Fermi level would lie over 0.5 eV beyond the gap, which wasn't calculated.", "The highest power factor is sought among the dopings of 10¹⁷ to 10²¹ per cm³ that give the coefficient the carriers' own sign, and leave the Fermi level within 0.5 eV of the gap. At 300 K its coefficient is under 100 μV/K in size, so the carriers' own conduction of heat would leave a poor thermoelectric."]}, "run_times": {"this_property": ["r²SCAN single point, 2 runs (8 atoms): 13 s (36 k-points) and 16 s (200 k-points) on 4 vCPUs.", "r²SCAN single point with band energies, 2 runs (8 atoms, 5×5×5 k-mesh): 21 s (bands at 3 k-points) and 62 s (bands at 87 k-points) on 4 vCPUs (Intel Xeon).", "r²SCAN+SOC single point with band energies, 7 runs (8 atoms, 75 k-points): from 13 s (bands at 10 k-points) to 36 s (bands at 83 k-points) on 16 vCPUs, summing to 2.8 min.", "Gaussian-process model of a hybrid's correction to the bands, 3 runs: 1 to 2 s each on 4 vCPUs (AMD EPYC), summing to 4 s.", "HSE06+SOC single point with band energies, 2 runs (8 atoms, 16 k-points, light settings): 3.4 min (bands at 12 k-points) and 4.5 min (bands at 18 k-points) on 16 vCPUs (AMD EPYC).", "BoltzTraP2, band interpolation and Boltzmann transport (8 atoms, 10 bands, 205 irreducible k-points): 10 s on 4 vCPUs (AMD EPYC).", "BoltzTraP2, band interpolation and search for valleys (8 atoms, 10 bands, 205 irreducible k-points): 9 s on 4 vCPUs (AMD EPYC).", "Together these used 3.0 vCPU-hours."]}}